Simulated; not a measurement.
{"formula": "MoBe2", "space_group": "P6_3/mmc", "property": "Bader charges", "method": {"name": "r²SCAN, with Bader's analysis of the density", "program": "our DFT code", "known_error": "In our tests on over 100 crystals, our DFT code's and VASP's mean charges of an element differed by 0.01 e in the median, and by about 0.3 e at most, in perchlorates, where our DFT code's match a calculation with all the electrons."}, "notes": ["A Bader charge is not an oxidation state: in a salt it's usually smaller, and in an alloy it also counts how the atoms share the space.", "Our own script averages the atoms' charges, and gives any maximum of the density on a bond between two like atoms of a non-metal or metalloid to those atoms.", "Electrons between the atoms, as in an electride, count as an atom's unless the density has a maximum there."], "caution": "Some of these results are doubtful; see the notes after them.", "values": {"mean_charges_e": {"Mo": -0.57, "Be": null}, "mean_basin_volumes_Å3": {"Mo": 17.7, "Be": 6.2}, "electrons_outside_the_atoms_per_formula_unit": null}, "structure": {"cell": {"a": 4.437, "c": 7.291}, "sites": [["Mo", "4f", "1/3", "2/3", 0.0623], ["Be", "2a", 0, 0, 0], ["Be", "6h", 0.8303, 0.6606, 0.25]], "relaxed_in": "r²SCAN", "starting_structure": "a calculated one from the Materials Project"}, "ground_state": {"method": "r²SCAN", "program": "our DFT code", "energy_above_hull_meV_per_atom": 0, "magnetic_order": "none"}, "notes_on_the_results": {"notes": ["The density has maxima away from the nuclei, whose 0.28 electrons per formula unit belong to no atom.", "Some are so faint that a small change of the density could remove them. Be has +0.43 e with them and about +0.29 without, so its charge is not settled.", "The basins leave out 3% of the cell, where the density is under 0.001 electrons per bohr³ or belongs to no atom."]}, "run_times": {"this_property": ["Our DFT code, r²SCAN single point with Bader charges (12 atoms, 847 k-points): 67 s on 4 vCPUs (AMD EPYC)."]}}